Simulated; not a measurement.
{"formula": "Ti4CoIr", "space_group": "P4/mmm", "property": "relaxed structure and formation energy", "method": {"name": "r²SCAN", "program": "dft", "known_error": "On magnetic metals in our tests, it missed measured formation enthalpies by 0.08 eV per atom and volumes by 2% on average. Its competing phases and elements may have used any of our builds. Put on one zero, their energies agreed within 0.13 meV per atom in nine of ten, but about one magnetic run in fifty ended in another state."}, "notes": ["A learned potential took the relaxation's first steps, and DFT finished it. No distortion of lower symmetry was looked for, except any that an order of spins or orbitals brings, so the crystal may be unstable against one.", "The values with spin–orbit coupling rest on a further run, with no atom moved and the spins started along c. All the others leave it out.", "The hull is built from a list of measured and predicted phases of these elements, in the same method. Most of those were relaxed by a learned potential and then loosely by DFT, which in a few left the potential's cell as it was.", "In our tests the cohesive energies of 22 transition metals missed by 0.4 eV per atom on average, and a compound carries its elements' errors in proportion.", "The states at the Fermi level are averaged over about 0.1 eV.", "A label such as Ti1 counts that element's sites, in the structure's order.", "The formation energy is relative to ω-Ti (lower in r²SCAN than its usual form), ferromagnetic fcc Co (lower in r²SCAN than its usual form) and fcc Ir.", "Our list of phases has no other structure of this formula, so none was compared.", "r²SCAN puts the magnetic metals Cr, Fe and Co too low in energy beside many of their compounds, so one that has been made can seem unstable, most of all where that element is among its competing phases. In our tests, the formation energies of CoSb, Co₂P, Zr₂Co, HfCo₂, FeGe, FeSi and Cr₃Si lay about 0.1 to 0.2 eV per atom above measured ones, but those of Pt's alloys with Cr or Fe (CrPt₃, FePt, FePt₃ and Fe₃Pt) lay about as far below.", "r²SCAN can give a metal moments that are too large, or that the real one lacks, and can choose the wrong order."], "caution": "Some of these results are doubtful; see the notes after them.", "values": {"formation_energy_eV_per_atom": -0.511, "energy_above_hull_meV_per_atom": 35, "cohesive_energy_eV_per_atom": 5.61, "band_gap_eV": 0.0, "states_at_fermi_level_per_eV_per_atom": 0.56, "unenhanced_sommerfeld_coefficient_mJ_per_K2_per_mol_of_atoms": 1.32, "density_g_per_cm3": 8.25, "volume_Å3_per_atom": 14.86, "magnetic_order": "antiferromagnetic", "kind_of_order_is_decided_in_this_method": false, "net_moment_μB_per_formula_unit": 0.0, "formation_energy_with_spin_orbit_eV_per_atom": -0.509, "band_gap_with_spin_orbit_eV": 0.0, "states_at_fermi_level_with_spin_orbit_per_eV_per_atom": 0.56, "dimensions_of_bonding": 3, "is_polar": false, "nearest_neighbours_Å": {"Ti–Co": 2.6, "Ti–Ir": 2.68}, "neighbours": {"Ti1": "4 Ir at 2.68 Å and 9 Ti (4 at 2.78, 4 at 3.03 and 1 at 3.20 Å)", "Ti2": "4 Co at 2.60 Å and 9 Ti (4 at 2.78, 1 at 2.96 and 4 at 3.03 Å)", "Co": "8 Ti at 2.60 Å and 4 Co at 3.03 Å", "Ir": "8 Ti at 2.68 Å and 4 Ir at 3.03 Å"}, "lowest_mixture_of_other_formulas": [{"formula": "Ti3Ir", "space_group": "Pm-3n", "share_of_atoms": 0.667, "formation_energy_eV_per_atom": -0.614, "structure_is_from": "the Materials Project"}, {"formula": "TiCo", "space_group": "Pm-3m", "share_of_atoms": 0.333, "formation_energy_eV_per_atom": -0.408, "structure_is_from": "the Materials Project"}], "energy_above_that_mixture_meV_per_atom": 35}, "structure": {"cell": {"a": 3.033, "c": 9.688}, "sites": [["Ti", "2g", 0, 0, 0.335], ["Ti", "2h", 0.5, 0.5, 0.1526], ["Co", "1a", 0, 0, 0], ["Ir", "1d", 0.5, 0.5, 0.5]], "relaxed_in": "r²SCAN", "before_relaxation": {"source": "a calculated one from the Open Quantum Materials Database", "space_group": "P4/mmm", "cell": {"a": 3.031, "c": 9.652}, "sites": [["Ti", "2g", 0, 0, 0.333], ["Ti", "2h", 0.5, 0.5, 0.1532], ["Co", "1a", 0, 0, 0], ["Ir", "1d", 0.5, 0.5, 0.5]]}}, "notes_on_the_results": {"notes": ["The magnetic order is undecided, since the lowest states are too close to rank with confidence."]}, "run_times": {"relaxation_and_ground_state": ["The learned potential PET-OMat, first guess at the structure, which DFT may not use (6 atoms): 9 s on 4 vCPUs (AMD EPYC).", "r²SCAN single point, 12 runs: from 7 s (6 atoms, 384 k-points, light settings) to 25 s (12 atoms, 192 k-points, spin-polarised, light settings) on 4 vCPUs (AMD EPYC), summing to 3.2 min.", "r²SCAN single point, 3 runs (spin-polarised): from 19 s (12 atoms, 512 k-points) to 24 s (24 atoms, 96 k-points, light settings) on 16 vCPUs (AMD EPYC), summing to 66 s.", "r²SCAN relaxation (6 atoms, 432 k-points, spin-polarised, 6 steps): 10 s on 16 vCPUs (AMD EPYC).", "r²SCAN single point with band energies (12 atoms, 512 k-points, bands at 147 k-points, spin-polarised): 37 s on 16 vCPUs (AMD EPYC).", "r²SCAN single point with density of states (12 atoms, 98 k-points, 784-point k-mesh for the density of states, spin-polarised): 16 s on 16 vCPUs (AMD EPYC).", "r²SCAN+SOC single point with density of states (12 atoms, 98 k-points, 784-point k-mesh for the density of states): 37 s on 16 vCPUs (AMD EPYC).", "Together these used 58 vCPU-minutes."]}}